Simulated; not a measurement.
{"formula": "MgP3O9", "space_group": "Cc", "property": "electric field gradients and quadrupole couplings", "method": {"name": "r²SCAN", "program": "dft", "known_error": "In our tests on 74 crystals, none a known magnet or with a U, 83 quadrupole couplings lay typically 10% from the measured ones, but small ones can be far off, and in four salts with nearly degenerate d orbitals Fe's Mössbauer splittings were mostly 1.6 to 3 times too large."}, "notes": ["The gradients are for atoms at rest. Vzz is the tensor's principal value of largest size. A coupling is the size of eQVzz/h, for the isotope's tabulated quadrupole moment Q (Stone, IAEA, INDC(NDS)-0833, 2021). A site's number counts its element's sites in the structure's order.", "The gradients are those of the magnetic state, whose order, uneven filling of the orbitals or slight distortion can give a site a gradient or an asymmetry that the structure's symmetry forbids. Where it makes a site's atoms differ, the largest is given. An NQR line leaves out the hyperfine field of that order, which would split it.", "The remaining notes are on the crystal's structure and ground state.", "r²SCAN can choose the wrong magnetic order, or give one to a crystal that really has none."], "caution": "Some of these results are doubtful; see the notes after them.", "structure": {"cell": {"a": 13.363, "b": 6.677, "c": 9.548, "beta": 129.13}, "sites": [["Mg", "4a", 0, 0.2237, 0], ["P", "4a", 0.138, 0.4147, 0.8259], ["P", "4a", 0.2653, 0.0817, 0.7783], ["P", "4a", 0.3607, 0.4034, 0.6723], ["O", "4a", 0.0462, 0.3297, 0.8459], ["O", "4a", 0.0825, 0.4941, 0.1444], ["O", "4a", 0.1456, 0.0146, 0.1213], ["O", "4a", 0.2257, 0.4183, 0.4703], ["O", "4a", 0.2426, 0.2501, 0.8723], ["O", "4a", 0.3408, 0.1855, 0.7232], ["O", "4a", 0.3558, 0.0696, 0.424], ["O", "4a", 0.3629, 0.4448, 0.2875], ["O", "4a", 0.4684, 0.3861, 0.6674]], "relaxed_in": "r²SCAN", "starting_structure": "a calculated one from the Alexandria database"}, "values": {"sites": {"Mg": {"Vzz_1e21_V_per_m2": 0.65, "asymmetry": 0.97, "isotope": "25Mg", "quadrupole_coupling_size_MHz": 3.11, "highest_NQR_line_MHz": 0.826}, "P1": {"Vzz_1e21_V_per_m2": -7.06, "asymmetry": 0.63}, "P2": {"Vzz_1e21_V_per_m2": 5.12, "asymmetry": 0.88}, "P3": {"Vzz_1e21_V_per_m2": -8.97, "asymmetry": 0.43}, "O1": {"Vzz_1e21_V_per_m2": 8.1, "asymmetry": 0.35, "isotope": "17O", "quadrupole_coupling_size_MHz": 5.01, "highest_NQR_line_MHz": 1.47}, "O2": {"Vzz_1e21_V_per_m2": -9.11, "asymmetry": 0.33, "isotope": "17O", "quadrupole_coupling_size_MHz": 5.64, "highest_NQR_line_MHz": 1.66}, "O3": {"Vzz_1e21_V_per_m2": -7.61, "asymmetry": 0.96, "isotope": "17O", "quadrupole_coupling_size_MHz": 4.71, "highest_NQR_line_MHz": 1.25}, "O4": {"Vzz_1e21_V_per_m2": 13.9, "asymmetry": 0.34, "isotope": "17O", "quadrupole_coupling_size_MHz": 8.57, "highest_NQR_line_MHz": 2.52}, "O5": {"Vzz_1e21_V_per_m2": 14.2, "asymmetry": 0.36, "isotope": "17O", "quadrupole_coupling_size_MHz": 8.79, "highest_NQR_line_MHz": 2.58}, "O6": {"Vzz_1e21_V_per_m2": 13.8, "asymmetry": 0.26, "isotope": "17O", "quadrupole_coupling_size_MHz": 8.57, "highest_NQR_line_MHz": 2.54}, "O7": {"Vzz_1e21_V_per_m2": -10.8, "asymmetry": 0.57, "isotope": "17O", "quadrupole_coupling_size_MHz": 6.66, "highest_NQR_line_MHz": 1.89}, "O8": {"Vzz_1e21_V_per_m2": 8.16, "asymmetry": 0.16, "isotope": "17O", "quadrupole_coupling_size_MHz": 5.05, "highest_NQR_line_MHz": 1.51}, "O9": {"Vzz_1e21_V_per_m2": 8.42, "asymmetry": 0.12, "isotope": "17O", "quadrupole_coupling_size_MHz": 5.21, "highest_NQR_line_MHz": 1.56}}}, "ground_state": {"method": "r²SCAN", "program": "dft", "energy_above_hull_meV_per_atom": 100, "magnetic_order": "ferromagnetic", "kind_of_order_is_decided_in_this_method": false}, "notes_on_the_results": {"notes": ["Where the asymmetry is near 1, Vzz's sign and axis say little.", "The remaining notes are on the crystal's structure and ground state.", "The magnetic order is undecided, since the lowest states are too close to rank with confidence.", "The gap depends on the order: in r²SCAN and on the same k-points, another state, with opposed spins and no net moment, has a gap that is 0.05 eV wider.", "Where a spin is spread over several atoms, as here, the gap in r²SCAN was typically about half of HSE06's in our tests."]}, "run_times": {"this_property": ["r²SCAN single point with electric field gradients (26 atoms, 360 k-points, spin-polarised): 1.9 min on 16 vCPUs (AMD EPYC)."]}}